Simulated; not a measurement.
{"formula": "NaCaAlF6·H2O", "space_group": "C2/c", "property": "electric field gradients and quadrupole couplings", "method": {"name": "r²SCAN", "program": "dft", "known_error": "In our tests on 74 crystals, 83 quadrupole couplings of various elements lay typically 10% from the measured ones, and within 25% four times in five, though small ones can be far off."}, "notes": ["The gradients are for atoms at rest. Vzz is the tensor's principal value of largest size. A coupling is the size of eQVzz/h, for the isotope's tabulated quadrupole moment Q (Stone, IAEA, INDC(NDS)-0833, 2021). A site's number counts its element's sites in the structure's order.", "Our tests had no ²H. Where water or a CH₃, NH₃ or NH₄ group turns, a measured coupling is an average, and can be far smaller.", "The remaining notes are on the crystal's structure and ground state.", "The gap of a halide in r²SCAN is typically 25 to 35% too narrow, by our tests."], "caution": "Some of these results are doubtful; see the notes after them.", "structure": {"cell": {"a": 12.086, "b": 10.375, "c": 9.834, "beta": 127.49}, "sites": [["Na", "8f", 0.1151, 0.1205, 0.4932], ["Ca", "4e", 0, 0.4232, 0.25], ["Ca", "4e", 0, 0.8168, 0.25], ["Al", "8f", 0.2225, 0.1238, 0.2555], ["O", "8f", 0.1098, 0.3766, 0.9296], ["H", "8f", 0.1231, 0.3913, 0.0365], ["H", "8f", 0.2028, 0.3836, 0.9597], ["F", "8f", 0.0879, 0.2403, 0.1978], ["F", "8f", 0.1023, 0.0013, 0.2235], ["F", "8f", 0.149, 0.1074, 0.0291], ["F", "8f", 0.1547, 0.499, 0.203], ["F", "8f", 0.1628, 0.2508, 0.7157], ["F", "8f", 0.2002, 0.3651, 0.5197]], "relaxed_in": "r²SCAN", "starting_structure": "a calculated one from the Materials Project"}, "values": {"sites": {"Na": {"Vzz_1e21_V_per_m2": 0.47, "asymmetry": 0.71, "isotope": "23Na", "quadrupole_coupling_size_MHz": 1.18, "highest_NQR_line_MHz": 0.638}, "Ca1": {"Vzz_1e21_V_per_m2": 1.44, "asymmetry": 0.44, "isotope": "43Ca", "quadrupole_coupling_size_MHz": 1.43, "highest_NQR_line_MHz": 0.299}, "Ca2": {"Vzz_1e21_V_per_m2": 0.89, "asymmetry": 0.34, "isotope": "43Ca", "quadrupole_coupling_size_MHz": 0.882, "highest_NQR_line_MHz": 0.187}, "Al": {"Vzz_1e21_V_per_m2": -0.41, "asymmetry": 0.79, "Vzz_axis": "towards a neighbouring F", "isotope": "27Al", "quadrupole_coupling_size_MHz": 1.45, "highest_NQR_line_MHz": 0.398}, "O": {"Vzz_1e21_V_per_m2": -13.2, "asymmetry": 0.84, "isotope": "17O", "quadrupole_coupling_size_MHz": 8.19, "highest_NQR_line_MHz": 2.22}, "H1": {"Vzz_1e21_V_per_m2": 3.71, "asymmetry": 0.12, "isotope": "2H", "quadrupole_coupling_size_MHz": 0.257, "highest_NQR_line_MHz": 0.2}, "H2": {"Vzz_1e21_V_per_m2": 3.62, "asymmetry": 0.11, "isotope": "2H", "quadrupole_coupling_size_MHz": 0.25, "highest_NQR_line_MHz": 0.195}, "F1": {"Vzz_1e21_V_per_m2": 7.03, "asymmetry": 0.17}, "F2": {"Vzz_1e21_V_per_m2": 6.63, "asymmetry": 0.19}, "F3": {"Vzz_1e21_V_per_m2": 5.97, "asymmetry": 0.38}, "F4": {"Vzz_1e21_V_per_m2": 6.64, "asymmetry": 0.29}, "F5": {"Vzz_1e21_V_per_m2": 6.79, "asymmetry": 0.32}, "F6": {"Vzz_1e21_V_per_m2": 6.48, "asymmetry": 0.31}}}, "ground_state": {"method": "r²SCAN", "program": "dft", "energy_above_hull_meV_per_atom": 0, "magnetic_order": "none"}, "notes_on_the_results": {"notes": ["By Löwdin's projections, Al's p orbital along the axis of Vzz holds 0.38 electrons, and the two across it 0.38 each on average. These counts move charge from anions to cations, so they compare only between sites with like neighbours, and to about 0.03 electron. In our tests an imbalance of under 0.2 electron followed the gradient poorly.", "Where the asymmetry is near 1, Vzz's sign and axis say little."]}, "run_times": {"this_property": ["r²SCAN single point with electric field gradients (48 atoms, 72 k-points): 16 s on 16 vCPUs (AMD EPYC).", "r²SCAN single point (48 atoms, 72 k-points): 25 s on 16 vCPUs (AMD EPYC).", "Together these used 11 vCPU-minutes."]}}